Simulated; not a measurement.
{"formula": "CsRb2Cl3", "space_group": "P-3m1", "property": "orbital make-up of the electronic states", "method": {"name": "r²SCAN+rVV10, with Löwdin's projections of the states", "program": "our DFT code", "known_error": "In our tests on 61 crystals, our DFT code and VASP agreed within 0.05 eV on a centre and 1 point on a share nine times in ten, but another choice of orbitals often changes a share by 10 to 60% of itself, and typically moves a centre by 0.1 eV, or by 0.3 for an early metal's d and 0.7 for a metal's p."}, "notes": ["Our DFT code projects the states on free atoms' orbitals, made orthogonal by Löwdin's method, and our own script averages over energy, so counts and shares are approximate.", "A shell's centre is the mean energy of the middle 80% of its filled states, over all its element's atoms, and its marks are the means around their 10% and 90% points. Its count includes its share of the bonds, so a formally empty shell has one too.", "Energies are from the valence-band top, and states are counted down to −17 eV. A shell may have gaps between its marks, so its centre is a mean and needn't be a level. Weight in a distant band can pull a mark far out, and the centre too.", "The shares of the highest filled and the lowest empty state are means over any states that are degenerate with them. Those within 0.3 eV can differ, since a flatter band nearby can outweigh that state.", "The empty d shell of Cs isn't projected on, so the other atoms' shares take in part of that weight.", "These states are calculated without spin–orbit coupling, which would split Cs 5p and Rb 4p.", "The remaining notes are on the crystal's structure and ground state.", "The gap of a halide in r²SCAN+rVV10 is typically 25 to 35% too narrow, by our tests."], "caution": "Some of these results are doubtful; see the notes after them.", "structure": {"cell": {"a": 4.703, "c": 11.615}, "sites": [["Cs", "1a", 0, 0, 0], ["Rb", "2d", "1/3", "2/3", 0.3406], ["Cl", "1b", 0, 0, 0.5], ["Cl", "2d", "1/3", "2/3", 0.8186]], "relaxed_in": "r²SCAN+rVV10", "starting_structure": "a calculated one from the Open Quantum Materials Database"}, "values": {"filled_shells": {"Cs 5p": {"electrons_per_atom": 6.0, "centre_eV": -5.84, "lower_mark_eV": -6.0, "upper_mark_eV": -5.7}, "Rb 4p": {"electrons_per_atom": 6.0, "centre_eV": -8.15, "lower_mark_eV": -8.2, "upper_mark_eV": -8.1}, "Cl 3p": {"electrons_per_atom": 5.8, "centre_eV": -0.29, "lower_mark_eV": -0.6, "upper_mark_eV": -0.1}}, "shares_within_0.3_eV_of_the_valence_band_top_percent": {"Cl 3p": 97, "the rest": 3}, "shares_within_0.3_eV_of_the_conduction_band_bottom_percent": {"Cl 3p": 1, "the rest": 99}, "shares_of_the_highest_filled_state_percent": {"Cl 3p": 98, "the rest": 2}, "shares_of_the_lowest_empty_state_percent": {"the rest": 100}}, "ground_state": {"method": "r²SCAN+rVV10", "program": "our DFT code", "energy_above_hull_meV_per_atom": 19, "magnetic_order": "none"}, "notes_on_the_results": {"notes": ["The highest energy at which Cs 5p holds most of the states is −5.63 eV, and the next band begins 4.80 eV above that. The highest energy at which Rb 4p holds most of the states is −8.08 eV, and the next band begins 2.00 eV above that.", "The rest of the states lies in shells that aren't named, such as most elements' outer s, or in no orbital, as between the atoms. At the conduction-band bottom it is so large that the named shells are a poor description. Most metals' empty p shells aren't projected on, so their neighbours' counts and shares take in part of that weight."]}, "run_times": {"this_property": ["Our DFT code, r²SCAN+rVV10 single point with density of states (6 atoms, 108 k-points, 980-point k-mesh for the density of states): 6 s on 16 vCPUs (AMD EPYC)."]}}